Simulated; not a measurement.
{"material": "amorphous Ge₁₂Se₈₈", "family": "infrared chalcogenide glasses", "design": {"base": "Se", "second": "Ge", "second_percent": 12, "third": null, "third_percent": 0, "fourth": null, "fourth_percent": 0}, "nominal_atomic_percent": {"Ge": 12.0, "Se": 88.0}, "method": "One cell of this glass, which learned potentials quenched from the melt and DFT then relaxed. One cell's values scatter about the glass's. The melts were cooled under a load, which was chosen to bring six trial glasses near their measured densities. So fast a quench leaves more disorder than a real glass has, and the composition may really crystallise or unmix. VASP then calculated the cells in r²SCAN+rVV10 at one k-point, without spin. A cell counts as relaxed if no force is over 0.15 eV/Å. A learned potential proposes how the ions follow a strain or a field, and directions in which it slides are pinned. That can leave one cell's modulus a fifth too high. The moduli are Voigt's averages, an upper bound. Neighbours are counted within 0.4 Å of the sum of their covalent radii but not across four-membered rings, and their means are over the atoms. The mean bond length averages each kind of bond's median. The formation energy is from the elements' crystals and molecules, whose runs had their own cutoff and k-meshes, with no correction. The electrons' responses are plain r²SCAN's. The spectrum is of independent electrons on a finer mesh, with the empty bands raised by HSE06's shift. Tauc's line is fitted where α is 100,000 to 400,000 per cm. The index is at 1550 nm, from that spectrum alone. The index leaves out the defects' absorption, below the Tauc gap or under 0.25 eV in r²SCAN. A nearly gapless cell's index can be a fifth from the others'.", "check_against_measurements": {"summary": "Against measurements on chalcogenide films and glasses, this method's mean error, and its root-mean-square error in a change, were: density 3% low and 4% (32 cases, and 1 with no value); Young's modulus 14% low and 20% (32 cases); index 7% high and 11% (18 cases); dielectric constant κ 4% high and 24% (8 cases, and 2 with no value); Tauc gap 22% low and 29% (27 cases). Over amorphous materials of all sorts, they were 1% high and 2% for 50 bond lengths, and 1% high and 13% for 53 coordination numbers. Between like materials the Tauc gap did no better than predicting no change. There were too few cases to judge dielectric constant κ. No formation energy or thermal conductivity was compared.", "properties": {"density": {"bar": "met", "least_change_taken_as_resolved": "10%"}, "Young's modulus": {"bar": "missed, with an error in a change of 20%, against a bar of 13% and 44% for predicting no change", "least_change_taken_as_resolved": "22%"}, "refractive index": {"bar": "missed, with an error in a change of 11%, against a bar of 3.5% and 22% for predicting no change", "least_change_taken_as_resolved": "13%"}, "mean bond length": {"bar": "missed, with an error in a change of 2.7% among films, against a bar of 2% and 22% for predicting no change", "least_change_taken_as_resolved": "4%"}, "mean coordination number": {"bar": "missed, with an error in a change of 13% (15% among films), against a bar of 10% and 69% for predicting no change", "least_change_taken_as_resolved": "17%"}}, "failed": {"Tauc gap, between like materials": "an error in a change of 29%, against a bar of 9% and 24% for predicting no change"}}, "atoms_in_the_cell": {"Ge": 12, "Se": 88}, "density_g_per_cm3": 4.148, "youngs_modulus_gpa": 11.374, "mean_coordination": 2.24, "mean_bond_length_angstrom": 2.368, "formation_energy_ev_per_atom": -0.02, "static_dielectric_constant": 7.384, "refractive_index": 2.506, "tauc_gap_ev": 1.72, "bulk_modulus_gpa": 9.282, "shear_modulus_gpa": 4.389, "electronic_dielectric_constant": 6.187, "hse06_gap_between_levels_at_gamma_ev": 1.928, "failures": [], "structure_from_the_learned_potential": {"cubic_cell_side_angstrom": 14.543, "positions_angstrom": {"Ge": [[11.987, 6.507, 1.475], [2.456, 13.592, 1.449], [14.434, 7.882, 3.498], [3.827, 13.024, 12.683], [0.191, 12.717, 13.012], [3.728, 9.521, 12.247], [11.349, 3.257, 3.564], [12.68, 13.526, 7.464], [7.688, 3.008, 11.902], [8.58, 5.26, 4.032], [13.18, 5.528, 10.293], [5.026, 5.979, 5.521]], "Se": [[0.877, 12.021, 0.625], [14.527, 3.727, 4.58], [4.986, 1.91, 2.726], [13.162, 10.879, 12.808], [0.488, 4.376, 13.087], [7.889, 8.353, 5.432], [0.617, 10.122, 3.592], [4.641, 11.083, 13.771], [12.461, 12.539, 3.106], [5.294, 4.035, 8.475], [4.381, 0.849, 8.226], [9.635, 2.39, 13.187], [4.784, 1.519, 5.013], [3.78, 0.134, 14.38], [4.007, 10.177, 9.96], [10.059, 6.75, 8.94], [3.558, 5.199, 3.778], [7.663, 9.07, 9.507], [13.028, 10.257, 8.815], [3.469, 12.228, 6.607], [0.587, 6.809, 5.539], [9.504, 2.01, 2.753], [7.428, 12.863, 3.163], [10.223, 8.961, 13.996], [8.559, 4.008, 1.969], [10.919, 13.663, 4.47], [13.611, 0.255, 12.724], [3.689, 12.702, 3.279], [8.596, 7.542, 3.343], [1.309, 0.625, 2.801], [0.724, 9.705, 9.212], [7.307, 5.202, 8.996], [0.864, 6.679, 1.696], [7.976, 1.008, 14.206], [13.775, 7.25, 0.087], [5.286, 4.256, 2.519], [3.48, 3.143, 11.081], [7.081, 13.138, 5.483], [9.469, 2.832, 9.299], [11.07, 11.219, 1.772], [11.235, 1.379, 9.908], [4.089, 6.693, 14.356], [12.521, 4.229, 1.733], [6.208, 2.515, 13.71], [6.777, 9.042, 0.611], [13.159, 3.683, 11.825], [5.567, 13.97, 11.357], [0.898, 8.125, 10.966], [7.906, 10.899, 8.095], [12.395, 7.491, 11.386], [12.879, 12.48, 9.587], [2.286, 8.363, 6.129], [11.701, 5.063, 8.456], [6.934, 0.915, 5.742], [1.187, 3.051, 6.44], [0.765, 5.537, 9.25], [7.03, 4.673, 5.74], [6.175, 6.8, 0.915], [13.014, 1.837, 4.442], [8.573, 12.55, 9.725], [10.788, 12.455, 6.47], [0.436, 1.978, 1.119], [13.051, 0.84, 0.352], [5.563, 8.32, 5.284], [10.183, 6.636, 11.265], [2.773, 9.302, 4.036], [1.22, 11.681, 6.77], [4.703, 7.353, 12.195], [7.521, 1.658, 9.972], [11.041, 11.821, 12.6], [5.398, 8.434, 9.228], [8.047, 9.048, 13.175], [12.075, 7.874, 3.417], [2.095, 2.647, 12.883], [0.014, 13.587, 5.998], [2.547, 1.841, 9.277], [10.382, 12.77, 0.149], [10.56, 4.716, 5.229], [7.256, 12.247, 11.56], [9.952, 6.696, 0.3], [1.891, 12.81, 11.321], [12.238, 1.302, 7.754], [5.596, 11.523, 2.616], [4.286, 13.079, 8.662], [7.222, 5.295, 11.348], [14.425, 3.472, 8.329], [3.907, 5.718, 7.611], [1.459, 9.271, 12.934]]}}, "structure_relaxed_by_dft": {"cubic_cell_side_angstrom": 14.629, "positions_angstrom": {"Ge": [[12.029, 6.469, 1.494], [2.445, 13.806, 1.477], [14.484, 7.861, 3.478], [3.83, 13.061, 12.8], [0.168, 12.839, 13.103], [3.761, 9.502, 12.395], [11.377, 3.22, 3.603], [13.04, 13.64, 7.57], [7.574, 2.955, 11.822], [8.613, 5.255, 4.014], [13.213, 5.532, 10.273], [5.011, 6.017, 5.54]], "Se": [[0.86, 12.238, 0.651], [14.534, 3.743, 4.605], [5.099, 2.048, 2.665], [13.213, 10.991, 12.975], [0.46, 4.243, 12.956], [7.929, 8.331, 5.544], [0.662, 10.09, 3.444], [4.598, 11.133, 13.915], [12.734, 12.832, 2.906], [5.28, 3.931, 8.368], [4.441, 0.575, 8.147], [9.529, 2.381, 13.107], [4.865, 1.587, 4.912], [3.903, 0.096, 14.502], [4.138, 9.968, 10.077], [10.07, 6.649, 8.949], [3.506, 5.242, 3.811], [7.764, 8.953, 9.886], [13.087, 10.468, 9.119], [3.585, 11.999, 6.642], [0.64, 6.823, 5.508], [9.554, 2.016, 2.684], [7.225, 13.279, 3.167], [10.431, 8.895, 14.099], [8.621, 4.034, 1.941], [11.215, 13.54, 4.55], [13.664, 0.267, 12.719], [3.432, 12.911, 3.453], [8.719, 7.583, 3.453], [1.292, 0.827, 2.716], [0.715, 9.822, 9.221], [7.256, 5.148, 8.924], [0.822, 6.599, 1.706], [7.882, 1.09, 14.279], [13.825, 7.172, 0.088], [5.064, 4.433, 2.298], [3.383, 2.999, 10.841], [7.365, 13.574, 5.51], [9.492, 2.766, 9.3], [11.391, 11.289, 1.736], [11.18, 1.231, 9.883], [4.097, 7.585, 0.483], [12.578, 4.212, 1.81], [6.15, 2.616, 13.713], [7.191, 9.701, 0.962], [13.133, 3.659, 11.771], [5.518, 14.018, 11.392], [0.852, 8.226, 10.967], [7.881, 10.733, 8.379], [12.401, 7.481, 11.374], [13.099, 12.732, 9.779], [2.356, 8.419, 6.015], [11.732, 4.996, 8.456], [7.066, 1.259, 5.709], [1.176, 3.066, 6.44], [0.752, 5.516, 9.302], [6.998, 4.688, 5.675], [6.215, 7.638, 1.53], [13.07, 1.815, 4.485], [8.58, 12.489, 9.856], [11.63, 12.119, 6.37], [0.459, 2.087, 0.933], [13.11, 0.998, 0.22], [5.59, 8.358, 5.379], [10.21, 6.537, 11.282], [2.802, 9.227, 3.86], [1.269, 11.753, 6.633], [4.681, 7.365, 12.827], [7.454, 1.636, 9.84], [11.137, 11.952, 12.687], [5.552, 8.184, 9.522], [8.211, 9.285, 13.52], [12.109, 7.833, 3.449], [2.032, 2.49, 12.677], [0.511, 14.026, 6.507], [2.557, 1.656, 9.018], [10.305, 12.688, 0.225], [10.534, 4.661, 5.269], [7.311, 12.459, 11.757], [10.012, 6.659, 0.293], [1.904, 12.901, 11.431], [12.126, 1.209, 7.666], [5.427, 11.807, 2.945], [4.337, 12.905, 8.697], [7.131, 5.241, 11.282], [14.572, 3.409, 8.405], [3.863, 5.65, 7.624], [1.428, 9.349, 12.942]]}}, "run_times": ["melt and quench on a learned NEP in LAMMPS, and an anneal on PET-MAD-S 1.6, 6 runs (100 atoms): 1,196 to 1,270 s each on 4 vCPUs (AMD EPYC).", "r²SCAN+rVV10 relaxation in VASP, 6 runs (100 atoms): 624 to 2,617 s each on 16 vCPUs (AMD EPYC).", "r²SCAN response to a field in VASP, with no result: 91 s on 16 vCPUs (AMD EPYC).", "r²SCAN+rVV10 elastic constants in VASP, 6 runs (100 atoms): 658 to 1,378 s each on 16 vCPUs (AMD EPYC, Intel Xeon).", "HSE06 levels in VASP, 4 runs (100 atoms): 181 to 1,139 s each on 16 vCPUs (AMD EPYC).", "r²SCAN optical spectrum in VASP, 4 runs (100 atoms): 422 to 878 s each on 16 vCPUs (AMD EPYC).", "r²SCAN response to a field in VASP, 3 runs (100 atoms): 1,862 to 2,674 s each on 16 vCPUs (AMD EPYC).", "r²SCAN+rVV10 force constants in VASP, 3 runs (100 atoms): 480 to 837 s each on 16 vCPUs (AMD EPYC, Intel Xeon)."]}